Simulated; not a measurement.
{"formula": "Sr2CuAuAs2", "space_group": "P-6m2", "property": "optical response and colour of a metal", "method": {"name": "r²SCAN", "program": "dft", "known_error": "In our tests on 21 metals, its reflectance near 633 nm missed the measured one by 4 percentage points in the median, but by 19 to 28 in copper, TiN and AuAl₂, and in an earlier test by 38 in VN."}, "notes": ["The spectrum is that of independent particles, without local fields or spin–orbit coupling. The free electrons' damping isn't calculated, but taken as 0.1 eV. The transitions between bands are smeared by 0.1 eV, and their lifetimes, which would smooth peaks and dips, are left out.", "A reflectance is a flat surface's at normal incidence, and the colour is that of its mirror reflection in daylight. They and ε are means over polarisations. The film is free-standing and has that mean ε, and the sunlight is AM1.5G. The sphere is far smaller than the wavelength, and a value for a range is a mean over photon energy."], "caution": "Some of these results are doubtful; see the notes after them.", "structure": {"cell": {"a": 4.388, "c": 8.526}, "sites": [["Sr", "2g", 0, 0, 0.2473], ["Cu", "1c", "1/3", "2/3", 0], ["Au", "1f", "2/3", "1/3", 0.5], ["As", "1d", "1/3", "2/3", 0.5], ["As", "1e", "2/3", "1/3", 0]], "relaxed_in": "r²SCAN", "starting_structure": "a calculated one from the Open Quantum Materials Database"}, "values": {"unscreened_plasma_energy_of_free_electrons_eV": null, "polarisation_of_plasmon_and_onset": "none, as they are those of the mean ε", "lowest_plasmon_eV": null, "interband_onset_eV": null, "reflectance_percent": {"450 nm": 47, "550 nm": 49, "633 nm": 41, "650 nm": 39}, "permittivity_at_633_nm": {"ε1": 19, "ε2": 6.0}, "interband_ε2": {"0.5 eV": 8.1, "0.75 eV": 6.6, "1 eV": 4.4, "1.25 eV": 5.2, "1.5 eV": 5.3, "2 eV": 7.4, "3 eV": 10, "5 eV": 6.2}, "colour_CIELAB": {"L*": 74, "a*": -4, "b*": 0, "C*": 4}, "sunlight_absorbed_by_an_opaque_piece_percent": 61, "daylight_through_a_10_nm_film_percent": 24, "width_of_hyperbolic_range_eV": 0.0, "absorption_of_a_small_sphere_in_water_um2_per_um3": {"400 to 700 nm": 11, "700 to 1350 nm": 2.0}, "mean_interband_ε2_from_800_to_2500_nm": 5.8}, "ground_state": {"method": "r²SCAN", "program": "dft", "energy_above_hull_meV_per_atom": 21, "magnetic_order": "none"}, "notes_on_the_results": {"notes": ["In this method it is a semimetal, whose few free carriers depend on how the Fermi level is smeared. Their plasma energy comes out about 0.6 eV (0.7 across c and 0.2 along c), which is too rough to count as a value, and the plasmon gets none either.", "Up to 8 eV, the mean ε₂ of the transitions between bands has local peaks of 19 at 2.4 eV and 7.3 at 5.8 eV. It is already over 1 at 0.3 eV, the lowest energy that is looked at, so no onset is given.", "The absorption of a small sphere of it in water has no strong, clear peak between 0.5 and 5 eV, but rises to 55 μm² per μm³ by 5 eV. The sphere's plasmon needs ε₁ near −3.5 and a small ε₂.", "From 6.23 eV to 7.89 eV, ε₁ is negative for one polarisation and positive for another, and that is the widest of several such stretches. But to count as hyperbolic it has to be larger in size than ε₂ in both, and no such range is 0.05 eV wide. Within that stretch it comes nearest at 6.72 eV, where ε is −0.90 + 4.2i across c and 0.89 + 4.2i along c."]}, "run_times": {"this_property": ["r²SCAN single point with independent-particle optics (6 atoms, 500 k-points, 96 bands, k·p interpolation between the k-points): 62 s on 4 vCPUs (AMD EPYC)."]}}